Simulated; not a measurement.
{"material": "amorphous SiO₂/largely crystalline HfO₂ with an oxide layer of 50% Ag and 50% Sn", "family": "dipole layers between amorphous silica and largely crystalline hafnia", "design": {"dopant": "Ag", "codopant": "Sn", "share": 50}, "added_cations_1e14_per_cm2": {"Ag": 3.63, "Sn": 3.63}, "method": "Learned potentials made this structure. NEP89 quenched the two films, and PET-MAD relaxed them, and then, with every mass set to 25 u, melted the middle of the stack at 5000 K, held it at 3200 K for 4.5 ps, cooled it to 1400 K in 9 ps and then to 100 K, and relaxed it. r²SCAN at 500 eV (PAW, Γ point, dipole correction) then relaxed it for up to 12 steps, towards 0.12 eV/Å. Atoms tagged 0 stayed where the potentials put them, and those tagged 2 moved as one body. The undoped stacks' and crystalline oxides' values were calculated beforehand in the DFT code, with the same PAW files. A threshold shift is the vacuum step of a blank, which is the same stack with a layer of HfO₂, less this stack's.", "check_against_measurements": "This method missed its check: for six elements, differences between mean shifts were 0.32 V off, where 0.25 was allowed and predicting no change gives 0.44. That supports a large change's direction, and not its size. The other quantities are unchecked. No measured shift was compared for Ag. No measured shift was compared for Sn.", "limits": "There is no silicon channel, gate metal or fixed charge, and the layer was put at the interface by hand. The potentials have no explicit long-range electrostatics. PET-MAD's energies favour large dipoles more than r²SCAN's do, so it probably exaggerates differences between layers. The slab's free faces can set its gap. The melt's height is fixed by an assumed volume for each oxide, which the added thickness mostly repeats.", "note": "This is one small glass. Its step scatters from glass to glass by 0.6 to 1.2 V, depending on the layer, so only the mean of many is a prediction. A state's shares are as the DFT code divides it among the atoms, and another division would give other shares.", "zero_of_the_shifts": "The blank only adds HfO₂ to HfO₂, which should shift nothing, yet its vacuum step lies 0.26 ± 0.05 V from that of the stack with no layer, for an unknown cause. So the zero of these shifts is unsure by about that much, and those from the blank were mostly more negative than the measured ones.", "threshold_shift_of_all_cells_V": {"mean": -0.548, "standard_error": 0.089, "cells": 108, "mean_from_the_stack_with_no_layer": -0.274}, "left_out_of_the_mean_because": "the gap was under 0.2 eV", "r2SCAN": {"vacuum_step_hafnia_less_silica_eV": -0.983, "slab_gap_eV": 0.116, "highest_filled_state_shares": {"Si": 0.0, "O": 0.89, "Hf": 0.04, "Ag": 0.06, "Sn": 0.01}, "lowest_empty_state_shares": {"Si": 0.01, "O": 0.57, "Hf": 0.02, "Ag": 0.3, "Sn": 0.09}, "threshold_shift_V": -0.801, "largest_force_left_eV_per_angstrom": 0.165, "dopants": {"Ag": {"effective_coordination_number": 3.0, "oxygen_bond_angstrom": 2.27, "share_of_its_oxygens_on_Si": 0.79, "share_of_its_oxygens_on_Hf": 0.36}, "Sn": {"effective_coordination_number": 4.54, "oxygen_bond_angstrom": 2.04, "share_of_its_oxygens_on_Si": 0.31, "share_of_its_oxygens_on_Hf": 0.69}}, "Si_O_Si_bridges": 43, "oxygens_on_one_Si": 11, "O_O_bonds": 0}, "structure_from_the_learned_potentials": {"cell_angstrom": [10.5, 10.5, 29.0], "elements": "Si Si Si O O Si O Si O O O O O Si O Si O Si O O O Si O O Si O O O O O Si Si Si O Si Si O Si O O O O Si O Si O O O O O Si Si O O O Si Si O O O Si O O Si O O O O O O O O O O Hf O Hf Hf Hf O O Hf O O O O O O Hf Hf O Hf Hf O O Hf Hf O O Hf Hf Hf O O O Hf O Hf O Hf Hf O O O O O Hf O O Hf O O O O O O O O O O Hf O O O O O Hf O O Hf O O O Hf O Ag Sn O Ag Ag Sn Sn O Ag O O O O O O Sn O", "tags": "011111111000010101011101111100100011001111100111110000000001000010010111211122221121122112212122121221212111221211121122111121211211222121222221111111111111111111", "positions_angstrom": [[6.223, 4.49, 6.573], [6.497, 4.377, 9.645], [8.548, 2.468, 10.774], [3.506, 2.912, 11.944], [1.947, 2.126, 14.73], [1.873, 5.671, 10.587], [1.973, 7.268, 10.419], [1.663, 3.69, 15.144], [0.782, 5.03, 9.553], [4.187, 0.811, 5.923], [7.568, 8.087, 6.025], [6.368, 3.982, 8.101], [7.666, 4.291, 5.826], [5.048, 6.679, 12.618], [9.73, 7.758, 7.506], [4.412, 1.535, 12.011], [4.166, 2.169, 8.117], [7.014, 8.571, 14.123], [9.373, 4.705, 7.76], [1.681, 9.665, 16.987], [3.552, 0.57, 13.019], [2.36, 5.934, 13.552], [4.89, 8.663, 6.378], [2.803, 4.628, 14.416], [8.949, 7.61, 11.966], [6.208, 5.906, 9.804], [7.906, 7.281, 10.809], [6.511, 9.312, 10.454], [3.679, 10.112, 8.216], [10.27, 10.38, 7.233], [7.263, 10.317, 9.458], [9.988, 9.17, 8.247], [6.169, 7.696, 6.834], [6.127, 0.39, 8.398], [6.46, 7.57, 10.101], [4.267, 4.169, 11.251], [9.416, 6.224, 5.476], [9.2, 7.764, 5.971], [9.991, 2.84, 10.004], [3.298, 5.002, 10.253], [3.572, 6.969, 13.244], [10.205, 8.336, 11.204], [1.12, 8.651, 10.474], [8.571, 9.499, 8.924], [10.389, 3.931, 8.772], [5.148, 7.479, 11.21], [7.878, 1.182, 10.094], [7.838, 3.866, 10.398], [1.67, 5.349, 12.162], [8.369, 8.564, 13.167], [9.216, 4.729, 6.13], [3.746, 9.859, 6.596], [6.428, 7.874, 8.457], [5.076, 3.48, 5.968], [2.205, 9.547, 6.056], [0.645, 10.102, 5.9], [0.906, 2.618, 6.231], [0.977, 9.071, 8.867], [0.717, 1.18, 5.428], [5.359, 3.46, 10.33], [3.995, 2.358, 6.497], [5.842, 6.102, 6.535], [2.51, 2.918, 6.105], [4.596, 0.791, 8.879], [4.36, 0.898, 10.476], [0.59, 2.769, 7.851], [10.373, 3.712, 5.554], [1.813, 9.901, 11.176], [10.183, 8.895, 5.205], [6.332, 10.007, 13.902], [5.88, 1.776, 12.562], [5.026, 5.08, 12.363], [9.731, 4.803, 21.973], [6.867, 4.932, 17.46], [6.013, 8.417, 19.717], [9.756, 7.438, 15.719], [0.982, 0.668, 22.266], [6.231, 8.576, 23.363], [2.727, 3.33, 23.365], [6.231, 10.05, 21.974], [4.443, 0.935, 20.201], [0.734, 4.77, 18.314], [6.23, 2.078, 21.78], [1.085, 0.702, 20.172], [5.006, 3.401, 19.493], [4.479, 2.033, 23.738], [0.981, 2.038, 23.738], [3.679, 8.665, 19.304], [6.288, 1.731, 19.59], [9.73, 3.332, 23.365], [2.732, 10.053, 21.979], [6.405, 5.0, 19.407], [6.228, 3.329, 23.365], [9.683, 6.263, 18.099], [0.981, 7.286, 23.739], [9.734, 8.581, 23.367], [7.444, 1.263, 13.793], [2.731, 2.08, 21.78], [7.215, 8.283, 15.714], [4.48, 0.666, 22.265], [4.478, 5.915, 22.258], [9.454, 7.553, 19.74], [6.234, 7.327, 21.776], [0.836, 3.215, 19.634], [7.976, 2.034, 23.736], [9.534, 2.195, 19.51], [6.518, 7.145, 18.36], [2.967, 2.746, 19.682], [7.982, 7.284, 23.732], [0.98, 5.92, 22.262], [8.094, 10.427, 17.266], [0.977, 4.48, 23.792], [7.636, 3.345, 19.702], [0.864, 6.08, 20.162], [1.849, 6.63, 17.646], [4.479, 4.475, 23.786], [2.201, 10.105, 18.935], [7.897, 8.67, 20.202], [9.737, 2.083, 21.782], [2.731, 8.579, 23.365], [8.445, 5.257, 15.578], [9.365, 6.198, 12.628], [6.299, 10.063, 18.494], [8.02, 0.896, 20.228], [7.979, 4.476, 23.788], [4.688, 6.204, 20.116], [9.733, 10.053, 21.978], [9.587, 0.833, 18.079], [0.226, 4.011, 14.412], [6.23, 4.8, 21.973], [2.728, 6.775, 19.514], [8.399, 0.452, 15.401], [4.482, 7.282, 23.732], [2.729, 7.33, 21.778], [9.741, 7.332, 21.779], [1.265, 6.774, 14.337], [7.979, 5.915, 22.261], [9.009, 8.612, 17.794], [2.728, 4.803, 21.976], [7.98, 0.665, 22.265], [4.483, 9.723, 23.79], [7.979, 9.725, 23.791], [0.983, 9.729, 23.795], [7.985, 6.821, 16.889], [2.87, 1.439, 18.179], [4.752, 0.623, 17.278], [3.344, 0.725, 15.018], [0.811, 8.511, 19.245], [3.895, 9.213, 11.669], [1.002, 1.184, 10.353], [0.526, 8.064, 17.131], [9.977, 5.882, 14.446], [7.149, 2.818, 14.909], [0.462, 2.138, 12.945], [6.97, 1.817, 17.554], [8.79, 2.065, 12.329], [8.025, 5.975, 20.216], [1.559, 3.972, 16.69], [9.516, 3.511, 17.809], [2.747, 4.697, 19.045], [7.903, 3.452, 16.603], [6.154, 7.248, 13.622]]}, "structure_after_r2SCAN": {"cell_angstrom": [10.5, 10.5, 29.0], "elements": "Si Si Si O O Si O Si O O O O O Si O Si O Si O O O Si O O Si O O O O O Si Si Si O Si Si O Si O O O O Si O Si O O O O O Si Si O O O Si Si O O O Si O O Si O O O O O O O O O O Hf O Hf Hf Hf O O Hf O O O O O O Hf Hf O Hf Hf O O Hf Hf O O Hf Hf Hf O O O Hf O Hf O Hf Hf O O O O O Hf O O Hf O O O O O O O O O O Hf O O O O O Hf O O Hf O O O Hf O Ag Sn O Ag Ag Sn Sn O Ag O O O O O O Sn O", "tags": "011111111000010101011101111100100011001111100111110000000001000010010111211122221121122112212122121221212111221211121122111121211211222121222221111111111111111111", "positions_angstrom": [[6.223, 4.49, 6.573], [6.484, 4.366, 9.646], [8.556, 2.461, 10.72], [3.354, 2.881, 11.849], [1.729, 2.239, 14.722], [1.897, 5.668, 10.505], [2.07, 7.243, 10.289], [1.623, 3.854, 15.066], [0.73, 5.046, 9.568], [4.187, 0.811, 5.923], [7.568, 8.087, 6.025], [6.368, 3.982, 8.101], [7.666, 4.291, 5.826], [5.043, 6.647, 12.448], [9.73, 7.758, 7.506], [4.279, 1.543, 12.047], [4.166, 2.169, 8.117], [7.019, 8.577, 13.793], [9.373, 4.705, 7.76], [1.827, 10.036, 16.452], [3.494, 0.51, 13.11], [2.445, 6.003, 13.491], [4.89, 8.663, 6.378], [2.84, 4.666, 14.327], [9.038, 7.668, 11.792], [6.21, 5.894, 9.881], [7.974, 7.339, 10.66], [6.505, 9.314, 10.457], [3.679, 10.112, 8.216], [10.27, 10.38, 7.233], [7.262, 10.31, 9.444], [9.988, 9.17, 8.247], [6.169, 7.696, 6.834], [6.127, 0.39, 8.398], [6.466, 7.582, 10.063], [4.181, 4.105, 11.148], [9.416, 6.224, 5.476], [9.2, 7.764, 5.971], [10.014, 2.813, 10.014], [3.255, 4.904, 10.095], [3.673, 7.038, 13.232], [10.326, 8.422, 11.143], [1.262, 8.633, 10.416], [8.571, 9.499, 8.924], [10.389, 3.931, 8.772], [5.02, 7.524, 11.057], [7.858, 1.182, 10.075], [7.837, 3.858, 10.382], [1.775, 5.43, 12.102], [8.452, 8.62, 12.989], [9.216, 4.729, 6.13], [3.746, 9.859, 6.596], [6.428, 7.874, 8.457], [5.076, 3.48, 5.968], [2.205, 9.547, 6.056], [0.645, 10.102, 5.9], [0.906, 2.618, 6.231], [0.977, 9.071, 8.867], [0.717, 1.18, 5.428], [5.352, 3.422, 10.314], [3.995, 2.358, 6.497], [5.842, 6.102, 6.535], [2.51, 2.918, 6.105], [4.596, 0.791, 8.879], [4.369, 0.89, 10.505], [0.59, 2.769, 7.851], [10.373, 3.712, 5.554], [2.086, 9.804, 11.128], [10.183, 8.895, 5.205], [6.284, 9.976, 13.471], [5.691, 1.925, 12.668], [4.889, 5.058, 12.255], [9.789, 5.298, 21.696], [6.88, 5.329, 17.227], [6.042, 8.794, 19.506], [9.782, 7.808, 15.412], [1.04, 1.163, 21.989], [6.289, 9.071, 23.086], [2.785, 3.825, 23.089], [6.289, 10.545, 21.697], [4.39, 1.399, 19.888], [0.798, 5.215, 18.081], [6.288, 2.573, 21.504], [1.354, 1.195, 19.87], [5.015, 3.849, 19.218], [4.537, 2.528, 23.462], [1.038, 2.533, 23.462], [3.786, 9.08, 19.027], [6.267, 2.199, 19.364], [9.788, 3.827, 23.089], [2.79, 10.548, 21.703], [6.425, 5.444, 19.166], [6.285, 3.823, 23.088], [9.816, 6.728, 17.809], [1.039, 7.781, 23.462], [9.792, 9.076, 23.09], [7.32, 1.389, 13.707], [2.789, 2.575, 21.503], [7.075, 8.316, 15.376], [4.538, 1.161, 21.988], [4.536, 6.41, 21.982], [9.516, 8.003, 19.466], [6.292, 7.821, 21.5], [0.877, 3.665, 19.405], [8.034, 2.528, 23.46], [9.528, 2.75, 19.269], [6.542, 7.574, 18.108], [2.971, 3.123, 19.383], [8.039, 7.778, 23.455], [1.038, 6.414, 21.986], [8.142, 10.86, 17.342], [1.034, 4.975, 23.515], [7.656, 3.824, 19.495], [0.921, 6.613, 19.875], [1.943, 7.044, 17.357], [4.537, 4.969, 23.51], [2.361, 10.534, 18.687], [7.963, 9.147, 19.886], [9.794, 2.577, 21.505], [2.789, 9.074, 23.088], [8.464, 5.602, 15.373], [9.487, 6.258, 12.429], [6.281, 10.547, 18.371], [8.069, 1.355, 19.899], [8.037, 4.971, 23.511], [4.766, 6.683, 19.855], [9.791, 10.548, 21.702], [9.712, 1.36, 17.845], [0.2, 4.234, 14.37], [6.288, 5.295, 21.696], [2.814, 7.181, 19.236], [8.036, 0.533, 15.387], [4.54, 7.776, 23.455], [2.787, 7.825, 21.502], [9.799, 7.827, 21.503], [1.377, 6.885, 14.278], [8.037, 6.41, 21.984], [9.038, 9.014, 17.499], [2.785, 5.297, 21.7], [8.038, 1.16, 21.989], [4.541, 10.218, 23.513], [8.037, 10.22, 23.514], [1.041, 10.223, 23.519], [7.995, 7.178, 16.656], [2.964, 1.78, 17.733], [4.96, 0.906, 16.865], [2.965, 0.784, 15.224], [0.902, 9.052, 18.794], [4.194, 9.337, 11.954], [1.124, 1.165, 10.5], [0.562, 8.408, 16.809], [10.033, 6.132, 14.278], [7.34, 3.07, 14.686], [0.214, 2.105, 13.109], [7.007, 2.286, 17.383], [8.722, 2.031, 12.288], [8.088, 6.474, 19.913], [1.633, 4.191, 16.603], [9.528, 4.02, 17.597], [2.797, 5.131, 18.833], [7.928, 3.855, 16.37], [6.305, 7.184, 13.256]]}, "run_times": ["melt and quench of 2 cells with the learned potential PET-MAD, 64 runs (162 atoms): 2,588 to 4,811 s each on 4 vCPUs (AMD EPYC, Intel Xeon).", "r²SCAN relaxation, 127 runs (162 atoms): 123 to 1,212 s each on 16 vCPUs (AMD EPYC, Intel Xeon).", "HSE06 single point, 3 runs (162 atoms): 427 to 565 s each on 16 vCPUs (AMD EPYC)."]}